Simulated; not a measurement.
{"formula": "BaGa2Si2O8", "space_group": "C2/c", "property": "relaxed structure and ground state", "method": {"name": "PBE+D3", "program": "dft", "in_general": "The crystal is relaxed with density functional theory in a plane-wave PAW code, using PBE+D3, with spin. That is PBE, a GGA functional, with the D3(BJ) correction for dispersion forces. DFT starts from a learned potential's guess (PET-MAD or PET-OMat) where that lies near the starting structure, and from the starting structure too where the guess goes far. A few collinear magnetic orders are tried wherever a moment survives, and the relaxation keeps the starting symmetry unless such an order lowers it. All this is at 0 K, for perfectly ordered crystals, without zero-point energy, spin–orbit coupling or a Hubbard U."}, "structure": {"cell": {"a": 13.549, "b": 13.306, "c": 8.758, "beta": 100.76}, "sites": [["Ba", "8f", 0.1849, 0.2502, 0.2126], ["Ga", "8f", 0.0762, 0.1236, 0.5325], ["Ga", "8f", 0.1299, 0.4343, 0.8837], ["Si", "8f", 0.0767, 0.3618, 0.5182], ["Si", "8f", 0.1448, 0.0709, 0.9035], ["O", "8f", 0.0448, 0.3674, 0.9916], ["O", "8f", 0.061, 0.1177, 0.9974], ["O", "8f", 0.1062, 0.2494, 0.4631], ["O", "8f", 0.1156, 0.4301, 0.3848], ["O", "8f", 0.1351, 0.0508, 0.3944], ["O", "8f", 0.1399, 0.3824, 0.693], ["O", "8f", 0.1446, 0.1206, 0.7332], ["O", "8f", 0.2502, 0.1167, 0.0046]], "relaxed_in": "PBE+D3", "starting_structure": "a measured one from the Crystallography Open Database", "before_relaxation": {"space_group": "C2/c", "cell": {"a": 13.468, "b": 13.212, "c": 8.726, "beta": 100.88}, "sites": [["Ba", "8f", 0.1848, 0.2497, 0.2153], ["Ga", "8f", 0.0763, 0.1245, 0.5335], ["Ga", "8f", 0.1311, 0.4343, 0.8858], ["Si", "8f", 0.0763, 0.3628, 0.5206], ["Si", "8f", 0.144, 0.0694, 0.9024], ["O", "8f", 0.0448, 0.3687, 0.9911], ["O", "8f", 0.0597, 0.1175, 0.9943], ["O", "8f", 0.1061, 0.2502, 0.4688], ["O", "8f", 0.1159, 0.4308, 0.3897], ["O", "8f", 0.1349, 0.0521, 0.398], ["O", "8f", 0.1383, 0.3838, 0.6954], ["O", "8f", 0.1434, 0.1179, 0.7317], ["O", "8f", 0.2499, 0.1159, 0.0041]]}}, "values": {"volume_Å3_per_atom": 14.92, "density_g_per_cm3": 3.95, "formation_energy_eV_per_atom": -2.577, "band_gap_eV": 4.1, "least_direct_gap_eV": 4.13, "magnetic_order": "none"}, "measured": ["Measured at an unlisted temperature: a = 13.468 Å, b = 13.212 Å, c = 8.726 Å and β = 100.88° (Kroll et al., Acta Crystallographica B 34, 359, 1978; COD 2106371). The relaxed volume is 1.7% larger. In the measured cell, the relaxed fractional coordinates put every atom within 0.06 Å of its measured place."], "notes_on_the_results": {"notes": ["Relaxed BaGa₂Si₂O₈: space group C2/c, 52 atoms in the primitive cell, 14.92 Å³ per atom, 3.95 g/cm³", "Neighbours: Ba has 9 O at 2.61 to 3.23 Å [1 more O at 3.62 Å]. Ga1 and Ga2 have 4 O at 1.82 to 1.86 Å [GaO₄, with angles of 96 to 117°]. Si1 and Si2 have 4 O at 1.63 to 1.65 Å [SiO₄ tetrahedron, angles 100 to 117°]. O1, O2, O3 and O7 have 1 Si at 1.63 to 1.64 Å, 1 Ga at 1.83 to 1.85 Å (Si–O–Ga 130 to 143°) and 1 Ba at 2.61 to 2.90 Å. O4, O5 and O6 have 1 Si at 1.63 to 1.64 Å, 1 Ga at 1.82 to 1.84 Å (Si–O–Ga 122 to 143°) and 1 Ba at 2.95 to 3.23 Å. O8 has 1 Si at 1.65 Å, 1 Ga at 1.86 Å (Si–O–Ga 137°) and 2 Ba at 2.80 and 2.85 Å. The shortest Ga–Si distance is 3.04 Å, Ba–Si 3.57 Å, Ba–Ga 3.72 Å and Ga–Ga 3.85 Å.", "Formation energy: −2.577 eV per atom, from bcc Ba (space group Im-3m), α-Ga (space group Cmce), Si (space group Fd-3m) and O₂ molecules.", "Magnetism: no moments survive from a start with parallel spins.", "Band gap (PBE+D3): 4.10 eV, indirect, from the zone-boundary point k = (1, 0, 0) to Γ. The least direct gap is 4.13 eV, at Γ. Here k is in the reciprocal axes of the conventional cell."]}, "run_times": {"this_calculation": ["The learned potential PET-MAD, first guess at the structure, which DFT may not use (52 atoms): 23 s on 4 vCPUs (AMD EPYC).", "PBE+D3 single point, 2 runs (52 atoms): 18 s (54 k-points) and 20 s (18 k-points, spin-polarised) on 16 vCPUs (AMD EPYC).", "PBE+D3 relaxation (52 atoms, 18 k-points, 6 steps): 18 s on 16 vCPUs (AMD EPYC).", "PBE+D3 single point with band energies, 2 runs (52 atoms, 18 k-points): 13 s (bands at 19 k-points) and 27 s (bands at 59 k-points) on 16 vCPUs (AMD EPYC).", "s-dftd3, D3 dispersion energies at several volumes (52 atoms): 1 s on 4 vCPUs (AMD EPYC).", "Together these used 27 vCPU-minutes."]}}